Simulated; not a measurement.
{"formula": "Mg2B2O5", "space_group": "P-1", "property": "point defect", "of": {"defect": "Li on Mg's site", "site": ["Mg", "2i", 0.2657, 0.6271, 0.8973]}, "method": {"name": "DD-RSH-CAM supercell at one k-point, with the atoms held where r²SCAN left them after a search in PBEsol, and corrected for its size", "program": "VASP 6.6.1, with our DFT code for the band gap and the permittivities, and pydefect 0.10.1 for the correction", "known_error": "Four deep acceptors' levels were 0.4 to 1.2 eV deeper than measured."}, "notes": ["Charges from +1 to −1 were calculated, in a supercell of 108 atoms whose images lie 10.3 Å apart. There, at one mean-value k-point, away from Γ, VASP relaxed nine defect structures with PBEsol, and then, with r²SCAN, the best at each charge that the defect held. A relaxation stops, often at its first step in the second functional, once it is predicted to gain under 4 meV more in the first or 8 meV in the second, and that gain is counted. One that runs out of steps may have up to 50 meV left. The size correction (after Kumagai and Oba) uses a static permittivity of 6.2 to 7.3 by axis. Of two sites it is on the one that is lowest at a charge of −1, by 0.10 eV in PBEsol. Its other charges were started only there, and on another site its levels may differ.", "Only the nearest neighbours are listed, so longer bonds may be left out.", "In our tests on nine oxides of Zn, Cd or main-group metals, DD-RSH-CAM's gap was always wider than the measured one, by 0.7 eV on average. So this gap may be too wide, and levels may lie nearer one edge or both than is given.", "The remaining notes are on the crystal's structure and ground state.", "The gap in r²SCAN is typically 20 to 30% too narrow, by our tests."], "caution": "Some of these results are doubtful; see the notes after them.", "values": {"host_band_gap_eV": 9.71, "stable_charges": [0, -1], "further_charges_may_be_stable": true, "transition_levels": [{"charges": "0/-1", "above_valence_band_eV": 2.65, "below_conduction_band_eV": 7.05}]}, "structure": {"cell": {"a": 3.111, "b": 6.162, "c": 9.202, "alpha": 104.43, "beta": 90.26, "gamma": 92.08}, "sites": [["Mg", "2i", 0.2313, 0.2098, 0.3543], ["Mg", "2i", 0.2657, 0.6271, 0.8973], ["B", "2i", 0.1644, 0.1205, 0.8308], ["B", "2i", 0.1995, 0.6817, 0.3569], ["O", "2i", 0.0632, 0.8618, 0.3001], ["O", "2i", 0.2357, 0.3042, 0.9466], ["O", "2i", 0.2416, 0.4775, 0.2583], ["O", "2i", 0.2708, 0.7249, 0.5053], ["O", "2i", 0.2771, 0.9069, 0.8197]], "relaxed_in": "r²SCAN", "starting_structure": "a measured one from the Crystallography Open Database"}, "ground_state": {"method": "r²SCAN", "program": "our DFT code", "energy_above_hull_meV_per_atom": 0, "magnetic_order": "none"}, "notes_on_the_results": {"notes": ["VASP then ran DD-RSH-CAM on three of the defect's structures and on the perfect cell, with the atoms held. Those are the states that were stable in r²SCAN or might become so, and the hybrid hasn't tested any other charge. The valence-band top is the perfect cell's highest level, moved by r²SCAN's step from its k-point to the true top, and the gap of 9.7 eV is DD-RSH-CAM's by our DFT code. DD-RSH-CAM's share of exact exchange falls from 100% at short range to 37% at long range, which is the inverse of the crystal's electronic permittivity, and is half way between at 0.3 Å.", "As the Fermi level rises through the gap, the defect's charge goes from 0 to −1. (0/−1) lies 2.65 eV above the valence-band top and 7.05 eV below the conduction-band bottom. No positive state was found to be stable in the gap (but no starting structure put a second hole into the first one's distortion).", "Counting from the valence-band top, the study from r²SCAN's energies, in HSE06's gap of 7.2 eV, has (0/−1) at 1.90 eV. That puts (0/−1) 5.27 eV below HSE06's conduction-band bottom. That study's energy at a charge of 0 isn't plain r²SCAN's, whose self-interaction tends to spread a carrier. The trapped hole's energy is taken from its orbital, as calculated in the same structure without that carrier.", "At a charge of −1, it has 6 O at 2.04 to 2.23 Å, where Mg had 6 O at 2.02 to 2.15 Å. At a charge of 0, with one unpaired electron and 77% of the atoms' spin on one O, it has 5 O at 1.97 to 2.33 Å, where Mg had 6 O at 2.02 to 2.15 Å (of which 1 O is now 2.45 Å away).", "At a charge of 0, DD-RSH-CAM leaves a force of 2.3 eV/Å, net of any in the perfect cell, on an atom, so that state might gain up to some tenths of an eV by relaxing. With self-interaction taken out, the study in r²SCAN traps a hole 1.90 eV from the valence-band top, at a charge of 0. Methods can differ by half an eV or more on such a carrier, even on one structure."]}, "run_times": {"this_property": ["Our DFT code, r²SCAN DFPT permittivity and Born charges with their ground state (18 atoms, 60 k-points, further k-points of its own for the field's response): 15 s on 16 vCPUs (AMD EPYC).", "Our DFT code, RPA@r²SCAN dielectric matrix at one q-point with its ground state (18 atoms, 4 k-points, 712 empty bands, 150 eV screening cutoff): 13 s on 16 vCPUs (AMD EPYC).", "Our DFT code, DD-RSH-CAM single point (18 atoms, 30 k-points): 37 s on 16 vCPUs (AMD EPYC).", "Our DFT code, DD-RSH-CAM's screened stand-in single point with band energies (18 atoms, 30 k-points, bands at 1 k-point): 58 s on 16 vCPUs (AMD EPYC).", "Our DFT code, r²SCAN single point (18 atoms, 60 k-points): 12 s on 4 vCPUs (AMD EPYC).", "Our DFT code, HSE06 single point with band energies (18 atoms, 30 k-points, bands at 1 k-point): 47 s on 16 vCPUs (AMD EPYC).", "Our DFT code, r²SCAN single point with band energies (18 atoms, 120 k-points, bands at 4 k-points): 9 s on 16 vCPUs (AMD EPYC).", "Our DFT code, r²SCAN DFPT Γ-point phonons, permittivity and Born charges with their ground state (18 atoms, 60 k-points, further k-points of its own for the field's response): 32 s on 16 vCPUs (AMD EPYC).", "pydefect, finite-size charge corrections, 18 runs: 2 to 5 s each on 4 vCPUs (AMD EPYC), summing to 63 s.", "Its runs, timed or not, include those on the perfect crystal, and the semilocal search for the defect's structures."]}}